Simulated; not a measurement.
{"formula": "CuAuGa2Te4", "space_group": "I-4", "property": "Bader charges", "method": {"name": "r²SCAN+rVV10, with Bader's analysis of the density", "program": "our DFT code", "known_error": "In our tests on over 100 crystals, our DFT code's and VASP's mean charges of an element differed by 0.01 e in the median, and by about 0.3 e at most, in perchlorates, where our DFT code's match a calculation with all the electrons."}, "notes": ["A Bader charge is not an oxidation state: in a salt it's usually smaller, and in an alloy it also counts how the atoms share the space.", "Our own script averages the atoms' charges, and gives any maximum of the density on a bond between two like atoms of a non-metal or metalloid to those atoms.", "The values leave out spin–orbit coupling.", "The remaining notes are on the crystal's structure and ground state.", "The ground state's two gaps alone don't show whether spin–orbit coupling has inverted the bands.", "r²SCAN+rVV10 puts Cu's and Ag's filled d levels too high, so such a compound's gap is typically 0.6 to 1.1 eV too narrow, and can close.", "With spin–orbit coupling a gap in r²SCAN+rVV10 is usually too narrow, unless the bands are inverted, so it needn't be nearer the real one than the gap without."], "structure": {"cell": {"a": 6.107, "c": 12.09}, "sites": [["Cu", "2a", 0, 0, 0], ["Au", "2c", 0, 0.5, 0.25], ["Ga", "2b", 0, 0, 0.5], ["Ga", "2d", 0, 0.5, 0.75], ["Te", "8g", 0.2388, 0.2494, 0.8797]], "relaxed_in": "r²SCAN+rVV10", "starting_structure": "a calculated one from the Open Quantum Materials Database"}, "values": {"mean_charges_e": {"Cu": 0.22, "Au": -0.27, "Ga": 0.68, "Te": -0.33}, "mean_basin_volumes_Å3": {"Cu": 16.9, "Au": 28.6, "Ga": 18.3, "Te": 35.9}}, "ground_state": {"method": "r²SCAN+rVV10", "program": "our DFT code", "energy_above_hull_meV_per_atom": 22, "magnetic_order": "none"}, "run_times": {"this_property": ["Our DFT code, r²SCAN+rVV10 single point with Bader charges (8 atoms, 200 k-points): 49 s on 4 vCPUs (AMD EPYC)."]}}